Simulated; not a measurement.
{"formula": "IrSCl", "space_group": "P3m1", "property": "orbital make-up of the electronic states", "method": {"name": "r²SCAN+rVV10, with Löwdin's projections of the states", "program": "our DFT code", "known_error": "In our tests on 61 crystals, our DFT code and VASP agreed within 0.05 eV on a centre and 1 point on a share nine times in ten, but another choice of orbitals often changes a share by 10 to 60% of itself, and typically moves a centre by 0.1 eV, or by 0.3 for an early metal's d and 0.7 for a metal's p."}, "notes": ["Our DFT code projects the states on free atoms' orbitals, made orthogonal by Löwdin's method, and our own script averages over energy, so counts and shares are approximate.", "A shell's centre is the mean energy of the middle 80% of its filled states, over all its element's atoms, and its marks are the means around their 10% and 90% points. Its count includes its share of the bonds, so a formally empty shell has one too.", "Energies are from the valence-band top, and states are counted down to −12 eV, or −17 for S 3p and Cl 3p. A shell may have gaps between its marks, so its centre is a mean and needn't be a level. Weight in a distant band can pull a mark far out, and the centre too.", "The shares of the highest filled and the lowest empty state are means over any states that are degenerate with them. Those within 0.3 eV can differ, since a flatter band nearby can outweigh that state.", "The rest of the states lies in shells that aren't named, such as most elements' outer s, or in no orbital, as between the atoms. Most metals' empty p shells aren't projected on, so their neighbours' counts and shares take in part of that weight.", "These states are calculated without spin–orbit coupling, which would split Ir 5d.", "The remaining notes are on the crystal's structure and ground state.", "In our tests on compounds of Rh, Ir, Pd, Pt or Au with oxygen or a halogen, the gap in r²SCAN+rVV10 was typically 30 to 50% narrower than HSE06's, which may itself be too wide.", "With spin–orbit coupling a gap in r²SCAN+rVV10 is usually too narrow, so it needn't be nearer the real one than the gap without."], "values": {"filled_shells": {"Ir 5d": {"electrons_per_atom": 7.6, "centre_eV": -2.76, "lower_mark_eV": -6.0, "upper_mark_eV": -0.6}, "S 3p": {"electrons_per_atom": 4.2, "centre_eV": -4.4, "lower_mark_eV": -6.6, "upper_mark_eV": -1.1}, "Cl 3p": {"electrons_per_atom": 5.4, "centre_eV": -4.56, "lower_mark_eV": -6.5, "upper_mark_eV": -1.6}}, "shares_within_0.3_eV_of_the_valence_band_top_percent": {"Ir 5d": 52, "S 3p": 28, "Cl 3p": 14, "the rest": 6}, "shares_within_0.3_eV_of_the_conduction_band_bottom_percent": {"Ir 5d": 53, "S 3p": 28, "Cl 3p": 9, "the rest": 11}, "shares_of_the_highest_filled_state_percent": {"Ir 5d": 52, "S 3p": 26, "Cl 3p": 17, "the rest": 6}, "shares_of_the_lowest_empty_state_percent": {"Ir 5d": 58, "S 3p": 21, "Cl 3p": 8, "the rest": 13}}, "structure": {"cell": {"a": 3.432, "c": 5.72}, "sites": [["Ir", "1a", 0, 0, 0], ["S", "1b", "1/3", "2/3", 0.2011], ["Cl", "1c", "2/3", "1/3", 0.7265]], "relaxed_in": "r²SCAN+rVV10", "starting_structure": "a calculated one from the Alexandria database"}, "ground_state": {"method": "r²SCAN+rVV10", "program": "our DFT code", "energy_above_hull_meV_per_atom": 47, "magnetic_order": "none"}, "notes_on_the_results": {"notes": ["The remaining notes are on the crystal's structure and ground state.", "The crystal's relaxation began in space group Cm with 3 atoms in the primitive cell, and ended within 0.03 Å of the higher symmetry of space group P3m1."]}, "run_times": {"this_property": ["Our DFT code, r²SCAN+rVV10 single point with density of states (3 atoms, 405 k-points, 3,610-point k-mesh for the density of states): 23 s on 16 vCPUs (Intel Xeon)."]}}